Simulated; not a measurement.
{"formula": "La2IrO5", "space_group": "I4/m", "property": "surface energy and band edges", "of": {"face": "(1 0 1)", "termination": "O, with O at 0.44 Å and La at 0.55 Å beneath it as cut"}, "method": {"name": "r²SCAN on a slab", "program": "dft", "known_error": "Magnets with a gap are untested, and on ten faces of other crystals ionisation energies were on average 0.8 eV too low in r²SCAN and 0.4 eV off in HSE06, and up to 1.7 and 1.1 too low."}, "notes": ["Those differ slightly, which adds to the error of any difference between the runs, and can by itself fail a check.", "The slab was started in the crystal's magnetic order, and no other was tried at the face.", "The band edges are the crystal's own, and leave out the face's states in the gap.", "The moments are sizes, for each element's outermost atoms, however deep those lie. Each is within a sphere whose radius is about 0.4 of its atom's shortest bond, so a change in that bond at the face changes the value by that alone.", "The cut breaks 12.2 La–O (2.41 to 2.52 Å) bonds per nm², for the two new faces together.", "The slab's atoms weren't shaken in DFT, so any distortion that orders the orbitals at the face may have been missed. In our tests with a U on six faces whose ions have a choice of orbitals, shaking lowered two surface energies, by 12 and 23%.", "The slab is bare and stoichiometric. A learned potential (PET-OMat) chose its cut and starting positions, from which r²SCAN relaxed it, with its middle held. A reconstruction may have been missed.", "The values leave out spin–orbit coupling.", "The remaining notes are on the crystal's structure and ground state.", "The magnetic orders were compared without spin–orbit coupling, which is strong on Ir, and can change which is lowest.", "r²SCAN can choose the wrong magnetic order, or give one to a crystal that really has none."], "caution": "The crystal's structure or ground state is in some doubt; see the notes after the results.", "structure": {"cell": {"a": 9.074, "c": 5.841}, "sites": [["La", "8h", 0.1072, 0.3199, 0], ["Ir", "4e", 0, 0, 0.2658], ["O", "4d", 0, 0.5, 0.25], ["O", "16i", 0.0943, 0.8107, 0.2454]], "relaxed_in": "r²SCAN", "starting_structure": "a calculated one from the Open Quantum Materials Database", "slab": {"atoms": 96, "thickness_A": 29.4, "surface_cell": {"a": 7.11, "b": 6.99, "gamma": 99.2}}}, "values": {"surface_energy_J_per_m2": 0.69, "ionisation_energy_eV": 4.77, "electron_affinity_eV": 4.45, "gap_at_face_eV": 0.18, "empty_surface_states_below_conduction_bottom_eV": 0.14, "tensile_surface_stress_averaged_over_directions_N_per_m": 0.6, "outer_atoms_move_out_from_slab_middle_A": {"O": -0.12}, "moment_within_spheres_of_topmost_atoms_μB": {"Ir": 1.1}, "their_moment_within_spheres_in_the_crystal_μB": {"Ir": 1.03}}, "ground_state": {"method": "r²SCAN", "program": "dft", "energy_above_hull_meV_per_atom": 28, "magnetic_order": "antiferromagnetic", "kind_of_order_is_decided_in_this_method": false}, "notes_on_the_results": {"notes": ["A calculation of the band edges in HSE06 failed.", "The remaining notes are on the crystal's structure and ground state.", "The magnetic order is undecided, since the states that were compared may fill their orbitals differently.", "A distortion to a lower symmetry strains the crystal by up to 1.3% and shifts atoms by up to 0.04 Å, which is averaged out in the structure that is given.", "The ground state's band edges weren't searched for again with spin–orbit coupling, so its gap with that may be too wide.", "Without a U, the gap in r²SCAN of a compound with moments on an open d shell can be several times too narrow."]}, "run_times": {"this_property": ["The learned potential PET-OMat, first guess at the structure, which DFT may not use (32 atoms): 21 s on 4 vCPUs (AMD EPYC).", "The learned potential PET-OMat, screening and relaxations of candidate slabs, 5 runs: from 13 s (at most 96 atoms) to 7.1 min (at most 200 atoms, 5 faces) on 16 vCPUs, summing to 24 min.", "r²SCAN relaxation in a fixed cell, 4 runs (spin-polarised, cell with vacuum): from 5.0 min (64 atoms, 12 k-points, 7 steps) to 16 min (96 atoms, 16 k-points, 11 steps) on 16 vCPUs (AMD EPYC), summing to 38 min.", "r²SCAN relaxation in a fixed cell, 3 runs (spin-polarised, cell with vacuum): from 33 min (192 atoms, 4 k-points, 32 steps) to 40 min (288 atoms, 8 k-points, 11 steps) on 32 vCPUs (AMD EPYC), summing to 1.8 h.", "r²SCAN single point, 9 runs (spin-polarised): from 59 s (64 atoms, 6 k-points, cell with vacuum) to 13 min (32 atoms, 495 k-points) on 16 vCPUs (AMD EPYC), summing to 37 min.", "r²SCAN single point, 2 runs (15 k-points, spin-polarised, cell with vacuum): 48 min (192 atoms) and 61 min (288 atoms) on 32 vCPUs.", "r²SCAN single point with band energies, 4 runs (spin-polarised): from 36 s (32 atoms, 18 k-points, bands at 1 k-point) to 10 min (96 atoms, 20 k-points, bands at 20 k-points, cell with vacuum) on 16 vCPUs (AMD EPYC), summing to 19 min.", "r²SCAN single point with band energies (288 atoms, 15 k-points, bands at 10 k-points, spin-polarised, cell with vacuum): 79 min on 32 vCPUs (Intel Xeon).", "HSE06 single point with band energies (32 atoms, 18 k-points, bands at 4 k-points, spin-polarised): 4.2 min on 16 vCPUs (AMD EPYC).", "PBEsol+U single point, 2 runs (32 atoms, 6 k-points, spin-polarised): 22 to 44 s each on 4 vCPUs (Intel Xeon).", "PBEsol+U single point, 2 runs (32 atoms, 6 k-points, spin-polarised): 13 to 17 s each on 16 vCPUs.", "PBEsol+U search for the lowest filling of the orbitals (32 atoms, 6 k-points, spin-polarised, light settings): 1.8 min on 16 vCPUs (AMD EPYC).", "HSE06 single point with band energies (32 atoms, 18 k-points, bands at 4 k-points, spin-polarised): 25 min on 16 vCPUs (AMD EPYC).", "HSE06 single point, with its SCF unconverged (64 atoms, 9 k-points, spin-polarised, cell with vacuum): 23 min on 16 vCPUs (AMD EPYC).", "HSE06 single point, unfinished (64 atoms, 9 k-points, spin-polarised, cell with vacuum): 6.6 h on 16 vCPUs (AMD EPYC).", "HSE06 single point (64 atoms, 6 k-points, spin-polarised, cell with vacuum): 2.0 h on 32 vCPUs (AMD EPYC).", "Together these used 373 vCPU-hours.", "These runs were for 3 cuts of its faces together."]}}